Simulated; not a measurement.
{"formula": "Sr3Mn2O7", "space_group": "I4/mmm", "property": "surface energy and band edges", "of": {"face": "(0 0 1)", "termination": "O, with Sr at 0.16 Å beneath it as cut"}, "method": {"name": "r²SCAN+U (U = 1.7 eV on Mn) on a slab, with HSE06 for the band edges that are marked so", "program": "dft", "known_error": "Magnets with a gap are untested, and on ten faces of other crystals ionisation energies were on average 0.8 eV too low in r²SCAN and 0.4 eV off in HSE06, and up to 1.7 and 1.1 too low. No slab in those tests had a U."}, "notes": ["The slab was started in the crystal's magnetic order, and no other was tried at the face.", "The moments are sizes, for each element's outermost atoms, however deep those lie. Each is within a sphere whose radius is about 0.4 of its atom's shortest bond, so a change in that bond at the face changes the value by that alone.", "The cut breaks 13.9 Sr–O (2.51 Å) bonds per nm², for the two new faces together.", "With a U, the d or f electrons at a face may have several states, and no other was sought.", "The slab is bare and stoichiometric. A learned potential (PET-OMat) chose its cut and starting positions, from which r²SCAN+U relaxed it, with its middle held. A reconstruction may have been missed.", "The remaining notes are on the crystal's structure and ground state.", "In our tests on oxides, the gap in r²SCAN with a U missed measured ones by 0.5 eV on average, and was about as often too wide as too narrow.", "r²SCAN+U can choose the wrong magnetic order, or give one to a crystal that really has none."], "structure": {"cell": {"a": 3.796, "c": 20.078}, "sites": [["Sr", "2a", 0, 0, 0], ["Sr", "4e", 0, 0, 0.1835], ["Mn", "4e", 0, 0, 0.4035], ["O", "2b", 0, 0, 0.5], ["O", "4e", 0, 0, 0.3086], ["O", "8g", 0, 0.5, 0.0957]], "relaxed_in": "r²SCAN+U (U = 1.7 eV on Mn)", "starting_structure": "a calculated one from the Materials Project", "slab": {"atoms": 72, "thickness_A": 30.1, "surface_cell": {"a": 5.37, "b": 5.37, "gamma": 90.0}}}, "values": {"surface_energy_J_per_m2": 0.63, "ionisation_energy_eV": 3.65, "electron_affinity_eV": 2.59, "ionisation_energy_hse06_eV": 4.36, "electron_affinity_hse06_eV": 2.18, "gap_at_face_eV": 1.06, "tensile_surface_stress_averaged_over_directions_N_per_m": 1.3, "outer_atoms_move_out_from_slab_middle_A": {"O": 0.0}, "moment_within_spheres_of_topmost_atoms_μB": {"Mn": 2.53}, "their_moment_within_spheres_in_the_crystal_μB": {"Mn": 2.54}}, "ground_state": {"method": "r²SCAN+U", "program": "dft", "energy_above_hull_meV_per_atom": 13, "magnetic_order": "antiferromagnetic"}, "run_times": {"this_property": ["The learned potential PET-OMat, first guess at the structure, which DFT may not use (24 atoms): 15 s on 4 vCPUs (AMD EPYC).", "The learned potential PET-OMat, screening and relaxations of candidate slabs, 5 runs: from 10 s (at most 96 atoms) to 4.2 min (at most 96 atoms, 9 faces) on 16 vCPUs, summing to 9.9 min.", "r²SCAN+U relaxation in a fixed cell, 6 runs (spin-polarised, cell with vacuum): from 18 s (48 atoms, 9 k-points, 4 steps) to 6.3 min (216 atoms, 6 k-points, 5 steps) on 16 vCPUs (AMD EPYC), summing to 18 min.", "r²SCAN+U single point, 8 runs (spin-polarised): from 16 s (48 atoms, 9 k-points, cell with vacuum) to 5.2 min (144 atoms, 12 k-points, cell with vacuum) on 16 vCPUs (AMD EPYC), summing to 14 min.", "r²SCAN+U single point (24 atoms, 48 k-points, spin-polarised): 28 s on 4 vCPUs (AMD EPYC).", "r²SCAN+U single point with band energies (72 atoms, 16 k-points, bands at 28 k-points, spin-polarised, cell with vacuum): 2.0 min on 16 vCPUs (AMD EPYC).", "r²SCAN+U single point with band energies (24 atoms, 36 k-points, bands at 1 k-point, spin-polarised): 18 s on 4 vCPUs (AMD EPYC).", "HSE06 single point with band energies (24 atoms, 36 k-points, bands at 1 k-point, spin-polarised): 54 s on 16 vCPUs (AMD EPYC).", "HSE06 single point, 3 runs (spin-polarised, cell with vacuum): from 3.0 min (48 atoms, 9 k-points) to 20 min (96 atoms, 6 k-points) on 16 vCPUs (AMD EPYC), summing to 41 min.", "r²SCAN+U single point with band energies, 2 runs (spin-polarised, cell with vacuum): 11 min (144 atoms, 12 k-points, bands at 17 k-points) and 12 min (216 atoms, 8 k-points, bands at 10 k-points) on 16 vCPUs (AMD EPYC).", "r²SCAN+U single point, 3 runs (spin-polarised, cell with vacuum): from 64 s (144 atoms, 3 k-points) to 9.3 min (216 atoms, 8 k-points) on 16 vCPUs (AMD EPYC), summing to 12 min.", "Together these used 32 vCPU-hours.", "These runs were for 3 cuts of its faces together."]}}